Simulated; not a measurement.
{"material": "amorphous In₅₅Sn₄₅ oxide", "nominal_atomic_percent": {"In": 20.18, "O": 63.3, "Sn": 16.51}, "how_its_cells_were_made": "The learned potential PET-MAD-S 1.6 cooled 6 melts of about 99 atoms (starting temperature 3400 to 3900 K) at 74 to 260 K/ps, with its pressure corrected to DFT's, to 45% of their starting temperature, and then to 300 K in a few ps. VASP, in r²SCAN+rVV10 without spin, then relaxed each glass's atoms and volume at 0 K. Springs kept the hot anions from pairing. So fast a quench leaves more disorder than a real glass has, and the composition may really crystallise or unmix.", "cell": "Number 3 of 6. One cell's values scatter about the glass's.", "atoms_in_the_cell": {"In": 20, "O": 62, "Sn": 16}, "structure": {"method": "A learned potential's quench, last relaxed in r²SCAN+rVV10 by our DFT code.", "cubic_cell_side_angstrom": 10.748, "positions_angstrom": {"In": [[7.85, 7.31, 9.27], [9.63, 2.88, 5.41], [7.95, 5.97, 6.26], [10.47, 0.41, 3.36], [5.18, 8.51, 8.06], [9.76, 4.3, 8.48], [4.24, 6.07, 5.33], [10.13, 6.0, 0.7], [1.56, 9.01, 1.09], [2.2, 4.37, 10.48], [2.17, 6.46, 2.99], [9.91, 8.06, 3.5], [1.92, 2.44, 7.71], [4.73, 3.71, 2.78], [7.41, 3.96, 0.43], [0.24, 3.54, 2.77], [7.88, 1.03, 8.47], [8.96, 9.61, 0.39], [4.72, 0.67, 6.43], [1.99, 8.51, 5.94]], "O": [[9.39, 9.89, 4.87], [6.61, 9.89, 3.99], [8.21, 7.51, 4.75], [8.29, 3.86, 6.7], [2.35, 5.2, 4.69], [3.57, 2.67, 0.29], [8.55, 9.99, 7.46], [1.09, 0.51, 8.06], [3.13, 2.35, 3.02], [8.77, 6.9, 2.14], [3.45, 3.83, 8.52], [1.22, 4.86, 1.56], [0.65, 2.1, 4.31], [8.51, 5.46, 10.0], [3.34, 8.08, 1.81], [6.24, 1.06, 9.96], [3.53, 5.95, 10.23], [4.83, 4.13, 4.81], [4.23, 6.84, 7.28], [10.21, 9.62, 2.01], [0.78, 3.0, 9.56], [0.48, 3.79, 6.89], [3.12, 1.99, 6.04], [1.12, 10.44, 5.31], [9.54, 0.43, 9.96], [5.79, 4.07, 9.84], [8.6, 2.82, 9.52], [3.35, 9.5, 7.24], [4.42, 9.46, 9.8], [1.72, 8.45, 9.73], [9.8, 6.13, 7.32], [6.38, 5.52, 1.54], [8.86, 1.76, 3.62], [9.76, 7.88, 10.05], [7.21, 7.66, 7.28], [0.6, 1.81, 1.54], [10.22, 4.66, 4.4], [2.0, 0.04, 0.05], [3.61, 1.12, 8.51], [5.61, 7.23, 4.07], [0.62, 7.28, 4.69], [6.02, 5.07, 7.07], [6.27, 1.73, 4.92], [9.43, 3.72, 1.19], [1.89, 10.64, 2.77], [7.29, 9.22, 9.98], [1.73, 6.59, 7.17], [6.0, 2.14, 7.53], [6.04, 9.94, 6.83], [4.59, 0.05, 1.81], [7.49, 0.04, 1.49], [0.29, 8.74, 7.25], [7.38, 4.88, 4.49], [0.62, 7.35, 1.89], [3.27, 7.87, 4.44], [5.78, 6.94, 9.67], [9.5, 1.56, 6.96], [5.87, 8.36, 1.6], [4.02, 10.54, 4.57], [0.53, 5.59, 9.67], [6.39, 2.69, 2.04], [3.89, 5.5, 2.21]], "Sn": [[7.01, 1.07, 3.16], [2.57, 10.15, 8.97], [4.69, 9.03, 3.33], [7.6, 9.25, 5.76], [4.76, 5.44, 8.63], [4.85, 2.39, 9.36], [0.71, 5.53, 5.8], [7.17, 6.38, 3.2], [10.16, 2.13, 10.71], [6.37, 3.46, 5.92], [0.48, 7.31, 8.61], [4.77, 6.77, 0.86], [2.43, 1.03, 4.46], [2.82, 1.18, 1.43], [5.85, 10.12, 0.36], [10.4, 10.54, 6.79]]}}, "density": {"method": "The volume that VASP's r²SCAN+rVV10 gave after the learned potential's quench.", "known_error": "It was 4% from the measured density (root mean square) in 45 oxide glasses and dense films.", "g_per_cm3": 6.94}, "thermal_conductivity": {"method": "Calculated by the harmonic theory of Allen and Feldman, in r²SCAN+rVV10 without spin, by our plane-wave PAW DFT code. That relaxed the cell's atoms again at its volume, to 0.003 eV/Å, and found its force constants by perturbation theory, at 500 eV and Γ. They were interpolated to 4×4×4 wavevectors, with the long-ranged forces of the Born charges. A mode's diffusivity sums its couplings to the others by the heat flux, and we gave that sum's delta function a Gaussian's standard deviation of 1.1 meV, which is four spacings of the lower half of the modes. The modes have Bose–Einstein statistics, and the structure is frozen at every temperature. Anharmonicity, the long free paths of sound waves, any electrons' heat and a film's interfaces are left out.", "known_error": "It usually reads low, and it failed its check on films. For about 55 bulk oxide glasses at room temperature, it gave a median 0.8 of the measured value, and 0.65 to 1.1 for eight in ten. About a quarter of those were measured as diffusivities, which we multiplied by our own heat capacities. For 19 oxide and nitride films the median was 0.8 too, but that range was 0.5 to 1.6, and it predicted the changes between one laboratory's films no better than assuming none. In–Zn and In–Ga–Zn oxides read 0.45 to 0.75, and no oxide of Hf or Zr could be checked. Other temperatures are nearly unchecked, and the cold values can be much lower still, as Si₃N₄'s was at 100 K.", "cautions": ["Some of these results are doubtful; see the notes after them."], "at_300_k_w_per_m_k": 0.855, "along_x_y_and_z_at_300_k_w_per_m_k": [0.833, 0.86, 0.872], "by_temperature_w_per_m_k": {"100 K": 0.463, "150 K": 0.619, "200 K": 0.728, "250 K": 0.803, "300 K": 0.855, "400 K": 0.918, "500 K": 0.952, "600 K": 0.972}, "notes_on_the_results": {"cautions": ["In this cell, the Bragg reflections are near or over our limit for a glass, so there may be some crystalline order."]}}, "dielectric_response": {"method": "Perturbation theory in r²SCAN+rVV10 by our DFT code, on a shifted 2×2×2 mesh, with the ions' part from the harmonic modes at Γ. One soft mode can dominate that part in a cell.", "known_error": "These weren't themselves checked against measurements. In 356 oxide cells both constants were a median 2% above those of a method in VASP, whose static constant erred by about 25% against measured oxides. That one was 1.6 to 1.8 times too high for five of nine films with much La or Zr, and only 0.4 to 0.6 of the four highest measured constants, those of Nb₂O₅, SrTa₂O₆, LaLuO₃ and a bismuth borate.", "electronic_dielectric_constant": 4.43, "static_dielectric_constant": 15.0, "mean_born_charges_e": {"In": 3.37, "O": -2.14, "Sn": 4.08}}, "notes_on_the_results": {"remarks": ["3 of the 6 melts showed Bragg peaks at first, and ended amorphous only when cooled again, faster."]}, "run_times": ["r²SCAN+rVV10 relaxation, perturbation theory with a field and Allen–Feldman sums in our DFT code (98 atoms): 710 s on 16 vCPUs (AMD EPYC)."]}